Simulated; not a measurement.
{"formula": "Hf2MoAu", "space_group": "P4/mmm", "property": "plasma frequency and Fermi velocity", "method": {"name": "r²SCAN", "program": "The DFT code and BoltzTraP2 26.3.1", "known_error": "In our tests on 28 metals, its plasma frequencies missed the measured ones by 13% in the median and were mostly too high, most of all in the magnets Fe and FeSn, at 1.7 and 2.6 times the measured."}, "notes": ["BoltzTraP2 interpolated the bands from 252 irreducible k-points. The sums over the Fermi surface are at 300 K, without spin–orbit coupling. The plasma frequency is Drude's, unscreened. All electrons are taken to have one mean free path λ, which isn't calculated. Correlations that make electrons heavier are left out."], "values": {"plasma_frequency_eV": 4.85, "rms_fermi_velocity_1e5_m_per_s": 4.78, "resistivity_times_mean_free_path_1e-16_ohm_m2": 10.6, "lowest_plasma_frequency_eV": 4.69, "highest_plasma_frequency_eV": 4.93, "resistivity_times_mean_free_path_along_best_axis_1e-16_ohm_m2": 10.4, "resistivity_times_mean_free_path_along_worst_axis_1e-16_ohm_m2": 11.1}, "structure": {"cell": {"a": 3.383, "c": 6.543}, "sites": [["Hf", "2g", 0, 0, 0.2351], ["Mo", "1c", 0.5, 0.5, 0], ["Au", "1d", 0.5, 0.5, 0.5]], "relaxed_in": "r²SCAN", "starting_structure": "a calculated one from the Open Quantum Materials Database"}, "ground_state": {"method": "r²SCAN", "program": "dft", "energy_above_hull_meV_per_atom": 0, "magnetic_order": "none"}, "notes_on_the_results": {"notes": ["The plasma frequency is 4.93 eV in the ab plane and 4.69 along c, with a root mean square of 4.85. On their own k-mesh, these sums have 0.74 states per eV and atom at the Fermi level.", "The resistivity times λ is 10.4 × 10⁻¹⁶ Ω m² in the ab plane and 11.1 along c, with a harmonic mean of 10.6."]}, "run_times": {"this_property": ["r²SCAN single point with band energies, 3 runs (4 atoms, 576 k-points): from 8 s (bands at 105 k-points) to 17 s (bands at 320 k-points) on 4 vCPUs (AMD EPYC), summing to 41 s.", "BoltzTraP2, band interpolation and Boltzmann transport, 2 runs (4 atoms, 5 bands): 7 s (105 irreducible k-points) and 12 s (252 irreducible k-points) on 4 vCPUs (AMD EPYC).", "Together these used 4.0 vCPU-minutes."]}}